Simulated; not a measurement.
{"formula": "In3AlN4", "space_group": "Cm", "property": "point defect", "of": {"defect": "Sn on In's site", "site": ["In", "2a", 0.4867, 0, 0.4897]}, "method": {"name": "r²SCAN supercell at one k-point, searched from several starting structures in PBEsol, corrected for its size, and set against HSE06's band edges", "program": "VASP 6.6.1, with our DFT code for the band edges and the permittivity, and pydefect 0.10.1 for the correction", "known_error": "Twenty donors' levels were 0.15 eV from measured ones on average, but the seven deeper than 0.1 eV were 0.4 off and the worst 1.4; formation energies were 0.5 eV off for Schottky and Frenkel pairs, nearly all in halides, and a like calculation of neutral oxygen vacancies was 0.8 eV off."}, "notes": ["A DX centre isn't ruled out, since the search has missed that deep state of charge −1 in other such donors. Only the nearest neighbours are listed, so longer bonds may be left out."], "caution": "Some of these results are doubtful; see the notes after them.", "values": {"host_band_gap_eV": 1.41, "stable_charges": [1, 0], "transition_levels": [{"charges": "+1/0", "above_valence_band_eV": 1.4, "below_conduction_band_eV": 0.01, "kind": "shallow donor"}], "formation_energy_with_fermi_level_at_valence_band_top_eV": {"+1": -1.55, "0": -0.15}, "formation_energy_with_fermi_level_in_mid_gap_eV": -0.84, "growth_for_these_energies": {"chemical_potentials_from_elements_at_0_K_eV": {"Sn": 0.0, "In": 0.0}, "in_equilibrium_with": ["the phases into which the crystal would decompose, in its place", "elemental In", "elemental Sn", "solid AlN from the Materials Project"]}}, "structure": {"cell": {"a": 12.596, "b": 3.421, "c": 5.952, "beta": 117.86}, "sites": [["In", "2a", 0, 0, 0], ["In", "2a", 0.2424, 0, 0.9055], ["In", "2a", 0.4867, 0, 0.4897], ["Al", "2a", 0.7442, 0, 0.4169], ["N", "2a", 0.1964, 0, 0.2227], ["N", "2a", 0.4326, 0, 0.0973], ["N", "2a", 0.6818, 0, 0.6555], ["N", "2a", 0.9157, 0, 0.5901]], "relaxed_in": "r²SCAN", "starting_structure": "an ordered model of a disordered alloy, made by putting other elements into a structure from the Materials Project or the Crystallography Open Database and relaxing it with the learned potential PET-OMat"}, "ground_state": {"method": "r²SCAN", "program": "our DFT code", "energy_above_hull_meV_per_atom": 69, "magnetic_order": "none"}, "notes_on_the_results": {"notes": ["Its formation energy is below zero at every Fermi level, so either the crystal takes up this defect in bulk, or a competing phase that would limit it isn't listed.", "Charges from +1 to −1 were calculated, in a supercell of 72 atoms whose images lie 10.3 Å apart. There, at one mean-value k-point, away from Γ, VASP relaxed ten defect structures with PBEsol, and then, with r²SCAN, the best at each charge that the defect held. A relaxation stops, often at its first step in the second functional, once it is predicted to gain under 4 meV more in the first or 8 meV in the second, and that gain is counted. One that runs out of steps may have up to 50 meV left. The size correction (after Kumagai and Oba) uses a static permittivity of 11.2 to 12.2 by axis. Of three sites it is on the one that is lowest at a charge of +1, by 0.03 and 0.22 eV in PBEsol. Its other charges were started only there, and on another site its levels may differ.", "Aligned by the mean electrostatic potential, HSE06's valence-band top lies 0.52 eV below r²SCAN's, and its conduction-band bottom 0.14 eV above r²SCAN's, whose gap is 0.75 eV with the supercell's settings. Unless it is said below, a deep level stays put while those edges move, so its depth changes by that edge's shift.", "The level (+1/0) is shallow: no deeper state of its electron was found by a search that began in PBEsol, and a hydrogen-like model with a calculated band mass of 0.13 free-electron masses binds it by roughly 0.013 eV.", "At a charge of +1, it has 4 N at 2.04 to 2.11 Å, where In had 4 N at 2.11 to 2.18 Å.", "By these energies the crystal can't form from N₂ at 1000 K and 1 bar (−1.03 eV for N), so, of the growths that its competing phases allow, the one that needs the least of that gas is taken, whether or not it is the best. These energies put the crystal 69 meV per atom above its competing phases of other formulas, so it is taken as level with them, which narrows the chemical potentials' range or fixes them.", "No growth is in equilibrium with so unstable a crystal. Its own atoms' chemical potentials are on average 0.07 eV higher than those that are used, and one element's may be several times that, which would shift the formation energies, but not the levels.", "The remaining notes are on the crystal's structure and ground state.", "At its size, the gap in r²SCAN is typically 20 to 40% too narrow, by our tests, and can be under half the real one."]}, "run_times": {"this_property": ["Our DFT code, r²SCAN single point (8 atoms, 80 k-points): 5 s on 4 vCPUs (AMD EPYC).", "Our DFT code, HSE06 single point (8 atoms, 135 k-points): 39 s on 16 vCPUs (AMD EPYC).", "Our DFT code, r²SCAN single point with band energies (8 atoms, 225 k-points, bands at 4 k-points): 9 s on 4 vCPUs (AMD EPYC).", "Our DFT code, r²SCAN DFPT Γ-point phonons, permittivity and Born charges with their ground state (8 atoms, 384 k-points, 384-point k-mesh for the density and further k-points of its own for the field's response): 61 s on 16 vCPUs (AMD EPYC).", "pydefect, finite-size charge corrections, 9 runs: 2 to 4 s each on 4 vCPUs (Intel Xeon), summing to 22 s.", "Its runs, timed or not, include those on the perfect crystal, and any on an element, but not those behind its hull of competing phases."]}}